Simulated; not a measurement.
{"material": "amorphous Ge₄₂As₂₇Se₃₁", "nominal_atomic_percent": {"As": 27.0, "Ge": 42.0, "Se": 31.0}, "how_its_cells_were_made": "A learned potential (a NEP) cooled 6 melts of about 100 atoms (starting temperature 1200 K) at 0.7 K/ps, under 0.3 GPa, and another, PET-MAD, annealed them. VASP, in r²SCAN+rVV10 without spin, then relaxed each glass's atoms and volume at 0 K. The melts were cooled under a load, which was chosen to bring six trial glasses near their measured densities. So fast a quench leaves more disorder than a real glass has, and the composition may really crystallise or unmix.", "cell": "Number 3 of 6. One cell's values scatter about the glass's.", "atoms_in_the_cell": {"As": 26, "Ge": 41, "Se": 30}, "structure": {"method": "A learned potential's quench, last relaxed in r²SCAN+rVV10 by our DFT code.", "cubic_cell_side_angstrom": 13.583, "positions_angstrom": {"As": [[11.67, 0.74, 9.49], [1.77, 5.91, 10.22], [11.74, 8.23, 8.63], [12.08, 2.2, 3.73], [1.81, 9.82, 9.68], [1.25, 12.69, 7.15], [12.98, 11.06, 6.75], [3.0, 11.18, 7.99], [6.03, 9.23, 5.47], [11.76, 3.38, 11.28], [9.09, 11.58, 4.72], [5.89, 5.97, 10.64], [12.34, 0.43, 5.43], [11.59, 11.18, 12.43], [13.02, 10.24, 9.04], [3.98, 4.45, 10.45], [0.63, 9.13, 5.6], [4.21, 3.94, 8.07], [0.61, 3.2, 6.99], [11.6, 3.24, 0.15], [0.92, 5.49, 7.84], [10.78, 5.5, 10.61], [10.74, 12.4, 8.2], [1.73, 3.29, 13.32], [13.46, 1.64, 13.56], [0.71, 5.09, 1.11]], "Ge": [[4.96, 1.13, 6.05], [0.28, 1.15, 2.35], [8.86, 2.0, 5.73], [7.61, 1.12, 11.22], [0.62, 3.88, 11.2], [7.77, 13.29, 3.43], [12.08, 8.71, 12.52], [10.79, 11.35, 1.16], [5.6, 7.29, 12.84], [10.0, 13.41, 6.03], [13.41, 8.4, 3.1], [10.07, 9.84, 6.97], [7.01, 11.47, 6.26], [0.41, 13.44, 9.5], [3.71, 5.19, 4.42], [0.61, 12.27, 2.0], [8.26, 10.19, 12.02], [12.06, 1.94, 7.36], [9.67, 6.42, 12.57], [2.78, 1.76, 7.73], [1.82, 4.2, 3.19], [1.58, 11.84, 11.09], [6.36, 4.13, 6.74], [5.2, 3.23, 4.68], [8.53, 2.14, 3.15], [4.98, 11.25, 10.26], [13.54, 3.92, 4.73], [8.45, 10.59, 0.94], [3.25, 9.42, 6.08], [0.33, 11.4, 13.2], [5.66, 9.13, 3.03], [3.13, 5.73, 6.8], [9.54, 1.66, 0.5], [13.04, 7.27, 6.71], [7.06, 4.17, 11.78], [7.7, 7.36, 5.54], [12.67, 7.08, 10.66], [3.66, 10.06, 1.6], [5.3, 6.61, 3.15], [8.8, 11.57, 9.82], [2.64, 6.59, 0.86]], "Se": [[9.93, 8.12, 5.28], [0.51, 9.07, 0.17], [8.5, 3.08, 10.19], [8.23, 4.94, 0.15], [2.51, 1.93, 2.93], [8.0, 9.76, 8.29], [3.65, 12.78, 11.66], [12.17, 5.86, 4.93], [5.89, 10.1, 12.27], [1.76, 1.88, 10.17], [5.54, 13.03, 4.44], [4.7, 5.35, 1.15], [7.6, 6.01, 7.55], [6.23, 2.8, 2.6], [8.63, 7.99, 11.11], [3.14, 7.64, 12.38], [6.93, 12.35, 1.36], [6.79, 13.02, 9.65], [7.47, 5.77, 3.78], [10.95, 7.46, 0.65], [7.04, 1.85, 7.4], [12.4, 10.88, 3.0], [3.78, 7.72, 7.84], [10.32, 3.5, 6.95], [7.83, 8.61, 2.0], [5.92, 2.17, 12.51], [9.41, 13.56, 12.19], [2.43, 8.09, 2.8], [10.84, 0.02, 1.87], [2.63, 11.76, 3.11]]}}, "density": {"method": "The volume that VASP's r²SCAN+rVV10 gave after the learned potential's quench.", "known_error": "It was about 4% under the measured density in 32 chalcogenide glasses and films.", "g_per_cm3": 4.83}, "thermal_conductivity": {"method": "Calculated by the harmonic theory of Allen and Feldman, in r²SCAN+rVV10 without spin, by our plane-wave PAW DFT code. That relaxed the cell's atoms again at its volume, to 0.003 eV/Å, and found its force constants by perturbation theory, at 300 eV and Γ. They were interpolated to 4×4×4 wavevectors, with the long-ranged forces of the Born charges. A mode's diffusivity sums its couplings to the others by the heat flux, and we gave that sum's delta function a Gaussian's standard deviation of 0.48 meV, which is four spacings of the lower half of the modes. The modes have Bose–Einstein statistics, and the structure is frozen at every temperature. Anharmonicity, the long free paths of sound waves, any electrons' heat and a film's interfaces are left out.", "known_error": "It usually reads low, and it failed its check on changes. For about 35 chalcogenide glasses and films at room temperature, it gave a median of about 0.75 of the measured value, and 0.6 to 1.15 for eight in ten. Most bulk selenides read about 0.7, as did Ge₂Sb₂Te₅, the best-measured film, while one laboratory's films and two Te-rich glasses mostly read high. It followed the changes among bulk Ge–Ga–Se glasses, but among like tellurides it did worse than assuming none. Other temperatures are unchecked, and many such glasses soften or crystallise below 600 K.", "at_300_k_w_per_m_k": 0.223, "along_x_y_and_z_at_300_k_w_per_m_k": [0.229, 0.246, 0.195], "by_temperature_w_per_m_k": {"100 K": 0.196, "150 K": 0.211, "200 K": 0.218, "250 K": 0.221, "300 K": 0.223, "400 K": 0.225, "500 K": 0.226, "600 K": 0.227}}, "dielectric_response": {"method": "Perturbation theory in r²SCAN+rVV10 by our DFT code, on one shifted k-point, with the ions' part from the harmonic modes at Γ. One soft mode can dominate that part in a cell.", "known_error": "These weren't checked against measurements, and defect levels in a quenched cell's gap can inflate them. In 99 chalcogenide cells the electronic constant was a median 6% above that of a method in VASP, and the static one 9%. In this cell, the program warned that the k-points may be too few for this response.", "electronic_dielectric_constant": 15.6, "static_dielectric_constant": 27.9, "mean_born_charges_e": {"As": -0.46, "Ge": 1.87, "Se": -2.16}}, "run_times": ["r²SCAN+rVV10 relaxation, perturbation theory with a field and Allen–Feldman sums in our DFT code (97 atoms): 808 s on 16 vCPUs (AMD EPYC)."]}